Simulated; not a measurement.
{"formula": "Na3Ca3GaP4", "space_group": "P6_3mc", "property": "phonon spectrum", "method": {"name": "harmonic phonons by finite displacements in r²SCAN", "program": "The DFT code for the forces and phonopy 4.13 for the interpolation, with our own scripts for the force constants and sums", "known_error": "In our tests of r²SCAN on insulators without moments, the highest optical frequency at Γ, without any longitudinal shift, was typically 1.3% from the measured one (91 crystals) and the entropy at 298 K 1.2% (62), with nine in ten within about 6 and 4%, but one soft polar mode was 30% too low."}, "notes": ["The force constants are from frozen waves at 4 distinct wavevectors, on a superlattice that is at least 14 Å across.", "The LO–TO splitting is from Born charges and ε∞ found by perturbation theory with r²SCAN.", "The optical frequencies at Γ are without the shift of the longitudinal modes.", "The sums over the modes are given whether or not the crystal survives to each temperature, and leave out anharmonicity and thermal expansion.", "An instability between the calculated wavevectors could be missed, as could a weak one to a uniform strain.", "The Debye temperature is that of a Debye spectrum with the same mean frequency, and can lie far from the usual one, which rests on the sound waves.", "The dispersion's lines are in the reciprocal axes of the conventional cell, and run from Γ up to the wave that doubles the primitive cell. A point with * is interpolated, which is least sure for the lowest branches, and can make a real mode imaginary. At ζ = 0 the longitudinal modes have their shift for that direction.", "The remaining notes are on the crystal's structure and ground state.", "The gap in r²SCAN is typically 20 to 30% too narrow, by our tests."], "values": {"has_imaginary_modes": false, "highest_frequency_cm-1": 359, "optical_frequencies_at_gamma_cm-1": [88, 88, 90, 90, 98, 98, 105, 112, 112, 116, 117, 117, 117, 117, 122, 125, 133, 141, 141, 149, 150, 154, 157, 161, 162, 162, 166, 166, 170, 170, 173, 173, 184, 184, 184, 199, 199, 205, 207, 207, 212, 212, 219, 224, 224, 224, 239, 239, 256, 257, 260, 260, 260, 267, 267, 287, 290, 322, 322, 335, 335, 336, 336], "highest_longitudinal_frequency_at_gamma_cm-1": 359, "frequencies_at_zone_boundary_cm-1": {"M": [51, 53, 68, 73, 87, 90, 92, 99, 100, 101, 104, 108, 113, 115, 116, 118, 122, 128, 135, 136, 144, 144, 147, 147, 152, 157, 158, 165, 165, 168, 169, 175, 177, 178, 179, 183, 188, 193, 202, 202, 203, 206, 209, 211, 215, 215, 219, 219, 222, 224, 233, 250, 253, 256, 262, 273, 276, 282, 289, 289, 322, 323, 332, 341, 345, 356], "A": [59, 59, 59, 59, 89, 89, 89, 89, 99, 99, 114, 114, 114, 114, 123, 123, 130, 130, 133, 133, 133, 133, 140, 140, 154, 154, 154, 154, 156, 156, 172, 172, 176, 176, 176, 176, 193, 193, 193, 193, 210, 210, 210, 210, 217, 217, 244, 244, 244, 244, 251, 251, 254, 254, 254, 254, 258, 258, 310, 310, 328, 328, 328, 328, 336, 336], "L": [71, 71, 75, 75, 83, 83, 84, 84, 97, 97, 98, 98, 115, 115, 128, 128, 130, 130, 135, 135, 149, 149, 154, 154, 160, 160, 161, 161, 166, 166, 167, 167, 182, 182, 183, 183, 191, 191, 191, 191, 200, 200, 203, 203, 208, 208, 223, 223, 231, 231, 238, 238, 254, 254, 268, 268, 272, 272, 298, 298, 328, 328, 337, 337, 342, 342]}, "dispersion_cm-1": {"(ζ, 0, 0)": {"ζ = 0": [0, 0, 0, 88, 88, 90, 91, 98, 98, 105, 112, 112, 116, 117, 117, 117, 118, 122, 125, 133, 141, 141, 149, 150, 154, 157, 161, 162, 162, 166, 167, 170, 171, 173, 184, 184, 184, 191, 199, 200, 205, 207, 207, 212, 212, 219, 224, 224, 239, 239, 249, 256, 257, 260, 260, 260, 267, 286, 287, 290, 321, 321, 335, 335, 336, 359], "ζ = 1/4*": [31, 32, 58, 82, 84, 88, 93, 94, 95, 105, 106, 111, 112, 114, 116, 119, 122, 132, 134, 136, 137, 145, 145, 148, 149, 155, 160, 163, 164, 169, 170, 173, 175, 178, 183, 185, 187, 189, 197, 198, 205, 206, 211, 212, 214, 215, 217, 218, 231, 240, 242, 245, 254, 260, 261, 267, 277, 280, 288, 290, 322, 322, 334, 338, 340, 357], "ζ = 1/2": [51, 53, 68, 73, 87, 90, 92, 99, 100, 101, 104, 108, 113, 115, 116, 118, 122, 128, 135, 136, 144, 144, 147, 147, 152, 157, 158, 165, 165, 168, 169, 175, 177, 178, 179, 183, 188, 193, 202, 202, 203, 206, 209, 211, 215, 215, 219, 219, 222, 224, 233, 250, 253, 256, 262, 273, 276, 282, 289, 289, 322, 323, 332, 341, 345, 356]}, "(ζ, ζ, 0)": {"ζ = 0": [0, 0, 0, 88, 88, 90, 91, 98, 98, 105, 112, 112, 116, 117, 117, 117, 118, 122, 125, 133, 141, 141, 149, 150, 154, 157, 161, 162, 162, 166, 167, 170, 171, 173, 184, 184, 184, 191, 199, 200, 205, 207, 207, 212, 212, 219, 224, 224, 239, 239, 249, 256, 257, 260, 260, 260, 267, 286, 287, 290, 321, 321, 335, 335, 336, 359], "ζ = 1/3*": [59, 59, 73, 80, 80, 85, 94, 94, 101, 101, 107, 108, 108, 112, 112, 115, 121, 132, 134, 146, 146, 149, 149, 149, 150, 150, 162, 164, 164, 170, 172, 174, 174, 176, 182, 188, 188, 194, 194, 195, 209, 209, 209, 211, 211, 215, 220, 220, 220, 228, 238, 238, 253, 253, 262, 277, 279, 279, 290, 290, 322, 327, 327, 344, 344, 357], "ζ = 1/2": [51, 53, 68, 73, 87, 90, 92, 99, 100, 101, 104, 108, 113, 115, 116, 118, 122, 128, 135, 136, 144, 144, 147, 147, 152, 157, 158, 165, 165, 168, 169, 175, 177, 178, 179, 183, 188, 193, 202, 202, 203, 206, 209, 211, 215, 215, 219, 219, 222, 224, 233, 250, 253, 256, 262, 273, 276, 282, 289, 289, 322, 323, 332, 341, 345, 356]}, "(0, 0, ζ)": {"ζ = 0": [0, 0, 0, 88, 88, 90, 90, 98, 98, 105, 112, 112, 117, 117, 117, 117, 119, 122, 125, 133, 141, 141, 149, 152, 154, 157, 161, 162, 162, 166, 166, 170, 170, 173, 173, 184, 184, 184, 199, 199, 207, 207, 212, 212, 219, 224, 224, 224, 239, 239, 256, 257, 260, 260, 260, 260, 267, 267, 290, 320, 321, 321, 335, 336, 336, 341], "ζ = 1/4*": [33, 33, 68, 82, 82, 86, 86, 100, 100, 103, 107, 107, 117, 117, 119, 122, 122, 124, 125, 133, 137, 143, 143, 146, 151, 151, 155, 157, 159, 166, 166, 166, 166, 179, 179, 190, 190, 195, 195, 202, 209, 210, 210, 212, 212, 222, 230, 230, 243, 243, 248, 257, 257, 257, 258, 259, 263, 263, 300, 317, 323, 323, 334, 334, 334, 339], "ζ = 1/2": [59, 59, 59, 59, 89, 89, 89, 89, 99, 99, 114, 114, 114, 114, 123, 123, 130, 130, 133, 133, 133, 133, 140, 140, 154, 154, 154, 154, 156, 156, 172, 172, 176, 176, 176, 176, 193, 193, 193, 193, 210, 210, 210, 210, 217, 217, 244, 244, 244, 244, 251, 251, 254, 254, 254, 254, 258, 258, 310, 310, 328, 328, 328, 328, 336, 336]}}, "density_of_states": {"bin_width_cm-1": 20, "percent_of_modes": [0, 0, 1, 4, 9, 8, 7, 10, 11, 9, 10, 6, 5, 6, 3, 1, 6, 3]}, "mean_frequency_cm-1": 185, "mean_frequency_by_element_cm-1": {"Na": 161, "Ca": 164, "Ga": 171, "P": 223}, "debye_temperature_of_the_mean_frequency_K": 355, "widest_gap_cm-1": 0, "zero_point_energy_meV_per_atom": 34.4, "vibrational_free_energy_meV_per_atom": {"50 K": 34, "100 K": 31, "200 K": 14, "298 K": -13, "600 K": -139, "1000 K": -365}, "vibrational_entropy_J_per_K_mol_atoms": {"50 K": 2.5, "100 K": 9.5, "200 K": 22.1, "298 K": 31.0, "600 K": 47.8, "1000 K": 60.4}, "isochoric_heat_capacity_J_per_K_mol_atoms": {"50 K": 5.9, "100 K": 14.5, "200 K": 21.2, "298 K": 23.1, "600 K": 24.5, "1000 K": 24.8}, "isochoric_specific_heat_at_298_K_J_per_g_K": 0.665, "mean_on_site_force_constant_N_per_m": {"Na": 41, "Ca": 70, "Ga": 151, "P": 102}, "rms_displacement_along_one_axis_at_298_K_Å": {"Na": 0.148, "Ca": 0.108, "Ga": 0.091, "P": 0.099}, "rms_displacement_along_one_axis_at_0_K_Å": {"Na": 0.074, "Ca": 0.055, "Ga": 0.043, "P": 0.054}, "rms_displacement_by_axis_at_298_K_Å": {"Na": {"c": 0.167, "perpendicular to c": 0.138}, "Ca": {"c": 0.099, "perpendicular to c": 0.112}, "Ga": {"c": 0.097, "perpendicular to c": 0.088}, "P": {"c": 0.101, "perpendicular to c": 0.098}}}, "structure": {"cell": {"a": 9.15, "c": 7.017}, "sites": [["Na", "6c", 0.1364, 0.8636, 0], ["Ca", "6c", 0.4757, 0.5243, 0.3272], ["Ga", "2b", "1/3", "2/3", 0.7064], ["P", "2b", "1/3", "2/3", 0.0551], ["P", "6c", 0.1913, 0.8087, 0.5998]], "relaxed_in": "r²SCAN", "starting_structure": "a measured one from the Crystallography Open Database"}, "ground_state": {"method": "r²SCAN", "program": "dft", "energy_above_hull_meV_per_atom": 0, "magnetic_order": "none"}, "notes_on_the_results": {"notes": ["The zone's boundary is listed only where a wave doubles the cell. The softest mode there has 33% of its kinetic energy on Ca, 27% on P, 21% on Na and 18% on Ga, and moves the atoms mostly along c. Na moves furthest.", "The spectrum has no gap wider than 6 cm⁻¹."]}, "run_times": {"this_property": ["r²SCAN single point (22 atoms, 72 k-points): 35 s on 4 vCPUs (AMD EPYC).", "r²SCAN single point, 62 runs: from 19 s (22 atoms, 72 k-points) to 70 s (44 atoms, 36 k-points) on 16 vCPUs, summing to 39 min.", "r²SCAN DFPT permittivity and Born charges with their ground state (22 atoms, 80 k-points, further k-points of its own for the field's response): 60 s on 16 vCPUs (AMD EPYC).", "phonopy, phonon spectrum and thermal properties from given force constants (22 atoms): 4 s on 4 vCPUs (AMD EPYC).", "phonopy, phonon density of states from given force constants (22 atoms): 3 s on 4 vCPUs (AMD EPYC).", "phonopy, phonon dispersion from given force constants (22 atoms): 2 s on 4 vCPUs (AMD EPYC).", "Together these used 11 vCPU-hours."]}}